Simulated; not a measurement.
{"material": "amorphous SiO₂/largely crystalline HfO₂ with an oxide layer of Ga, at 3.6×10¹⁴ cations/cm²", "family": "thinner and thicker dipole layers between amorphous silica and largely crystalline hafnia", "design": {"dopant": "Ga", "codopant": null, "share": 50, "cations": 4}, "added_cations_1e14_per_cm2": {"Ga": 3.63}, "method": "Learned potentials made this structure. NEP89 quenched the two films, and PET-MAD relaxed them, and then, with every mass set to 25 u, melted the middle of the stack at 5000 K, held it at 3200 K for 4.5 ps, cooled it to 1400 K in 9 ps and then to 100 K, and relaxed it. r²SCAN at 500 eV (PAW, Γ point, dipole correction) then relaxed it for up to 12 steps, towards 0.12 eV/Å. Atoms tagged 0 stayed where the potentials put them, and those tagged 2 moved as one body. The undoped stacks' and crystalline oxides' values were calculated beforehand in the DFT code, with the same PAW files. A threshold shift is the vacuum step of a blank, which is the same stack with a layer of HfO₂, less this stack's. The blank's layer has as many cations as this one. What HSE06 adds to the blank is taken from a blank with eight. No cell was tested for whether bonds still join the silica to the hafnia.", "check_against_measurements": "At this dose the method failed its check. With La, Al and Y, mean shifts from the blank were 0.165 V off, where predicting no shift gives 0.166, though the three came out in the measured order. From the stack with no layer, which wasn't the check's zero, they were 0.05 V off. The measured values were interpolated or scaled from other doses, and the other elements and quantities are unchecked at this one. No measured shift was compared for Ga.", "limits": "There is no silicon channel, gate metal or fixed charge, and the layer was put at the interface by hand. The potentials have no explicit long-range electrostatics. PET-MAD's energies favour large dipoles more than r²SCAN's do, so it probably exaggerates differences between layers. The slab's free faces can set its gap. The melt's height is fixed by an assumed volume for each oxide, which the added thickness mostly repeats.", "note": "This is one small glass. Its step scatters from glass to glass by 0.6 to 1.2 V, depending on the layer, so only the mean of many is a prediction. A state's shares are as the DFT code divides it among the atoms, and another division would give other shares.", "zero_of_the_shifts": "The blank only adds HfO₂ to HfO₂, which should shift nothing, yet its vacuum step lies 0.21 ± 0.05 V from that of the stack with no layer, for an unknown cause. So the zero of these shifts is unsure by about that much, and those from the blank were mostly more negative than the measured ones.", "threshold_shift_of_all_cells_V": {"mean": 0.1, "standard_error": 0.074, "cells": 126, "mean_from_the_stack_with_no_layer": 0.311}, "r2SCAN": {"vacuum_step_hafnia_less_silica_eV": -2.062, "slab_gap_eV": 3.56, "highest_filled_state_shares": {"Si": 0.02, "O": 0.95, "Hf": 0.02, "Ga": 0.01}, "lowest_empty_state_shares": {"Si": 0.01, "O": 0.43, "Hf": 0.54, "Ga": 0.02}, "threshold_shift_V": 0.484, "largest_force_left_eV_per_angstrom": 0.088, "dopants": {"Ga": {"effective_coordination_number": 3.84, "oxygen_bond_angstrom": 1.857, "share_of_its_oxygens_on_Si": 0.62, "share_of_its_oxygens_on_Hf": 0.54}}, "Si_O_Si_bridges": 39, "oxygens_on_one_Si": 19, "O_O_bonds": 0}, "structure_from_the_learned_potentials": {"cell_angstrom": [10.5, 10.5, 28.0], "elements": "Si O O O O Si O Si O O O O O O O O Si O O O O Si Si O Si Si Si Si O O O O O O O O O Si O O O Si Si O O O Si O Si Si Si Si O O Si O O O O O O O Si Si O O Si Si O Si O O O O O O O Hf O O O O O O Hf Hf Hf Hf Hf Hf Hf O O Hf Hf Hf Hf Hf Hf Hf Hf Hf Hf O O O O O Hf O O O Hf O O Hf O O O O O O O O O O O O O Hf O O Hf O O O O O Hf O O O O O Ga O Ga O O O O Ga O Ga", "tags": "0000011001100101111111111000100010000001101111100111010010010100111111102211121211121211122221211111122122122111212211122212221222112222111221121111111111", "positions_angstrom": [[9.438, 1.567, 7.593], [3.667, 6.087, 7.753], [10.252, 8.343, 5.973], [7.912, 2.169, 7.746], [0.241, 3.894, 8.874], [10.044, 9.004, 12.073], [2.861, 1.625, 13.372], [0.986, 3.529, 7.501], [6.335, 0.138, 7.508], [5.504, 8.067, 12.008], [4.511, 1.068, 11.481], [3.45, 8.221, 9.276], [4.907, 9.695, 5.616], [1.024, 1.882, 11.416], [9.073, 8.654, 8.472], [1.996, 3.967, 12.482], [9.307, 3.279, 17.311], [5.73, 3.391, 11.512], [9.588, 4.707, 11.274], [5.508, 1.676, 13.88], [2.258, 8.168, 18.766], [6.244, 7.098, 11.01], [5.344, 4.729, 12.319], [8.534, 4.868, 18.119], [10.438, 5.089, 9.956], [6.342, 1.71, 7.863], [2.511, 9.424, 8.686], [1.383, 8.343, 6.176], [7.629, 6.506, 14.254], [2.467, 2.821, 7.623], [5.47, 8.047, 7.556], [5.261, 2.635, 7.047], [5.294, 4.487, 13.905], [9.355, 0.16, 6.813], [1.267, 4.969, 6.827], [10.402, 2.577, 6.737], [9.43, 6.233, 9.213], [3.481, 10.419, 6.028], [10.253, 1.352, 8.987], [1.789, 10.361, 9.784], [5.402, 6.554, 9.728], [2.72, 5.62, 6.506], [2.707, 4.535, 11.138], [6.633, 5.717, 11.883], [5.745, 1.926, 9.367], [4.124, 9.902, 13.596], [1.61, 2.452, 12.829], [7.583, 8.795, 6.228], [6.082, 9.27, 6.692], [4.828, 2.392, 10.607], [4.3, 0.91, 13.11], [9.026, 7.669, 9.725], [2.229, 6.995, 5.742], [10.09, 10.394, 11.251], [9.071, 9.065, 6.884], [2.196, 9.582, 5.457], [9.265, 8.569, 15.246], [1.453, 8.596, 7.782], [3.56, 4.339, 5.84], [7.574, 7.743, 10.398], [3.37, 10.364, 7.668], [10.101, 7.902, 10.901], [4.518, 7.212, 8.565], [3.714, 2.834, 6.526], [0.676, 2.579, 14.231], [5.51, 2.166, 16.64], [8.326, 9.561, 14.293], [6.636, 6.558, 15.473], [1.556, 5.397, 10.361], [0.541, 0.781, 10.308], [3.45, 3.288, 10.319], [3.457, 1.497, 5.597], [0.234, 9.864, 20.516], [3.738, 2.09, 20.724], [5.145, 7.099, 14.911], [5.292, 0.57, 18.551], [7.94, 2.784, 16.56], [7.237, 0.618, 22.105], [5.755, 3.538, 18.788], [7.233, 9.864, 20.518], [5.38, 7.702, 18.927], [4.122, 9.357, 16.703], [6.78, 9.347, 14.695], [5.485, 7.025, 22.536], [6.584, 5.366, 18.208], [3.736, 0.617, 22.103], [6.869, 1.701, 18.039], [5.728, 9.222, 17.667], [10.333, 6.002, 18.365], [1.985, 8.456, 21.0], [8.986, 3.209, 21.02], [8.984, 4.583, 22.49], [1.987, 1.768, 22.54], [8.626, 5.184, 12.995], [5.486, 8.455, 21.0], [9.043, 8.755, 17.279], [0.554, 7.347, 14.744], [6.377, 3.091, 14.913], [3.34, 6.499, 18.838], [3.656, 2.08, 17.861], [2.114, 9.286, 16.925], [7.235, 5.875, 22.115], [3.735, 5.875, 22.114], [1.716, 5.537, 18.57], [8.985, 7.024, 22.536], [5.484, 9.829, 22.467], [2.079, 5.412, 15.06], [1.983, 4.583, 22.489], [5.487, 3.207, 21.021], [7.024, 7.451, 16.846], [10.397, 1.959, 16.846], [1.957, 2.733, 18.97], [0.235, 5.874, 22.113], [9.117, 2.495, 18.817], [3.734, 4.615, 20.535], [0.236, 0.618, 22.104], [6.533, 5.058, 16.215], [7.992, 3.593, 13.858], [0.029, 9.914, 17.844], [0.234, 4.616, 20.534], [5.485, 4.583, 22.489], [7.236, 4.617, 20.534], [0.052, 7.248, 16.845], [0.236, 2.093, 20.725], [8.988, 9.828, 22.468], [1.984, 7.024, 22.534], [2.384, 0.545, 17.975], [3.736, 7.338, 20.719], [0.234, 7.338, 20.717], [8.986, 8.454, 21.001], [2.829, 2.91, 16.363], [8.886, 0.551, 14.591], [1.987, 3.207, 21.02], [8.986, 1.767, 22.542], [7.235, 7.338, 20.718], [7.238, 2.093, 20.726], [8.573, 9.058, 12.774], [7.577, 10.253, 17.508], [0.555, 1.214, 18.662], [5.488, 1.767, 22.543], [1.987, 9.83, 22.469], [10.462, 4.375, 16.821], [9.04, 7.616, 18.903], [3.731, 9.863, 20.516], [5.389, 8.66, 13.701], [3.968, 5.399, 11.746], [1.429, 3.826, 15.657], [2.41, 7.773, 15.582], [4.349, 5.86, 17.283], [1.214, 10.221, 15.46], [0.632, 8.582, 13.171], [0.033, 1.031, 15.173], [10.216, 5.821, 13.916], [3.566, 6.31, 15.614]]}, "structure_after_r2SCAN": {"cell_angstrom": [10.5, 10.5, 28.0], "elements": "Si O O O O Si O Si O O O O O O O O Si O O O O Si Si O Si Si Si Si O O O O O O O O O Si O O O Si Si O O O Si O Si Si Si Si O O Si O O O O O O O Si Si O O Si Si O Si O O O O O O O Hf O O O O O O Hf Hf Hf Hf Hf Hf Hf O O Hf Hf Hf Hf Hf Hf Hf Hf Hf Hf O O O O O Hf O O O Hf O O Hf O O O O O O O O O O O O O Hf O O Hf O O O O O Hf O O O O O Ga O Ga O O O O Ga O Ga", "tags": "0000011001100101111111111000100010000001101111100111010010010100111111102211121211121211122221211111122122122111212211122212221222112222111221121111111111", "positions_angstrom": [[9.438, 1.567, 7.593], [3.667, 6.087, 7.753], [10.252, 8.343, 5.973], [7.912, 2.169, 7.746], [0.241, 3.894, 8.874], [10.072, 9.022, 12.053], [2.772, 1.704, 13.339], [0.986, 3.529, 7.501], [6.335, 0.138, 7.508], [5.495, 8.124, 11.908], [4.362, 1.149, 11.386], [3.45, 8.221, 9.276], [4.907, 9.695, 5.616], [1.038, 2.016, 11.299], [9.073, 8.654, 8.472], [2.033, 4.059, 12.4], [9.154, 3.468, 17.149], [5.671, 3.429, 11.471], [9.626, 4.747, 11.274], [5.416, 1.686, 13.77], [2.103, 8.513, 18.57], [6.251, 7.119, 10.965], [5.286, 4.784, 12.242], [8.378, 4.974, 17.942], [10.443, 5.107, 9.928], [6.342, 1.71, 7.863], [2.511, 9.424, 8.686], [1.383, 8.343, 6.176], [7.575, 6.612, 14.116], [2.467, 2.821, 7.623], [5.47, 8.047, 7.556], [5.261, 2.635, 7.047], [5.151, 4.537, 13.822], [9.355, 0.16, 6.813], [1.267, 4.969, 6.827], [10.402, 2.577, 6.737], [9.43, 6.233, 9.213], [3.481, 10.419, 6.028], [10.253, 1.352, 8.987], [1.807, 10.38, 9.776], [5.441, 6.547, 9.684], [2.72, 5.62, 6.506], [2.707, 4.626, 11.038], [6.602, 5.738, 11.842], [5.747, 1.939, 9.36], [3.994, 9.937, 13.429], [1.576, 2.565, 12.731], [7.583, 8.795, 6.228], [6.082, 9.27, 6.692], [4.777, 2.456, 10.535], [4.181, 0.963, 13.007], [9.044, 7.674, 9.713], [2.229, 6.995, 5.742], [10.222, 10.457, 11.345], [9.071, 9.065, 6.884], [2.196, 9.582, 5.457], [9.197, 8.697, 15.125], [1.453, 8.596, 7.782], [3.56, 4.339, 5.84], [7.61, 7.735, 10.411], [3.37, 10.364, 7.668], [10.141, 7.964, 10.847], [4.518, 7.212, 8.565], [3.714, 2.834, 6.526], [0.577, 2.741, 14.079], [5.398, 2.304, 16.506], [8.256, 9.656, 14.164], [6.562, 6.66, 15.312], [1.545, 5.481, 10.287], [0.576, 0.818, 10.292], [3.445, 3.397, 10.201], [3.457, 1.497, 5.597], [0.05, 10.116, 20.302], [3.554, 2.342, 20.51], [5.062, 7.191, 14.757], [5.204, 0.719, 18.38], [7.813, 2.909, 16.398], [7.053, 0.87, 21.891], [5.537, 3.691, 18.61], [7.049, 10.116, 20.304], [5.155, 8.067, 18.704], [4.055, 9.694, 16.372], [6.703, 9.428, 14.576], [5.301, 7.277, 22.322], [6.392, 5.501, 17.981], [3.552, 0.869, 21.889], [6.785, 1.838, 17.922], [5.63, 9.454, 17.365], [10.167, 6.147, 18.275], [1.801, 8.708, 20.786], [8.802, 3.461, 20.806], [8.8, 4.835, 22.275], [1.802, 2.02, 22.326], [8.579, 5.211, 12.935], [5.301, 8.707, 20.786], [8.976, 8.93, 17.122], [0.516, 7.278, 14.734], [6.265, 3.134, 14.778], [3.194, 6.867, 18.585], [3.575, 2.347, 17.715], [2.074, 9.596, 16.694], [7.05, 6.127, 21.901], [3.55, 6.127, 21.9], [1.593, 5.847, 18.435], [8.8, 7.276, 22.321], [5.3, 10.081, 22.253], [2.005, 5.559, 14.887], [1.799, 4.835, 22.275], [5.302, 3.459, 20.807], [6.885, 7.523, 16.708], [10.267, 2.142, 16.662], [1.774, 2.974, 18.777], [0.051, 6.126, 21.899], [8.953, 2.639, 18.635], [3.549, 4.867, 20.321], [0.052, 0.87, 21.889], [6.436, 5.147, 16.022], [7.876, 3.635, 13.722], [-0.042, 10.109, 17.61], [0.05, 4.868, 20.32], [5.301, 4.835, 22.275], [7.052, 4.869, 20.32], [-0.149, 7.325, 16.721], [0.051, 2.345, 20.511], [8.804, 10.08, 22.254], [1.8, 7.276, 22.32], [2.296, 0.807, 17.81], [3.551, 7.59, 20.504], [0.05, 7.59, 20.503], [8.801, 8.706, 20.786], [2.731, 3.174, 16.228], [8.755, 0.673, 14.437], [1.803, 3.459, 20.806], [8.802, 2.019, 22.328], [7.051, 7.59, 20.503], [7.053, 2.345, 20.512], [8.564, 9.119, 12.673], [7.506, 10.434, 17.335], [0.442, 1.418, 18.469], [5.304, 2.019, 22.328], [1.802, 10.082, 22.255], [10.368, 4.535, 16.725], [8.877, 7.796, 18.743], [3.546, 10.115, 20.301], [5.306, 8.757, 13.569], [3.956, 5.501, 11.638], [1.276, 3.986, 15.489], [2.328, 7.812, 15.726], [4.317, 5.992, 17.178], [1.155, 10.457, 15.223], [0.601, 8.48, 13.157], [-0.11, 1.198, 15.004], [10.107, 5.724, 14.028], [3.522, 6.382, 15.489]]}, "run_times": ["melt and quench of 2 cells with the learned potential PET-MAD, 64 runs (154 atoms): 1,950 to 4,652 s each on 4 vCPUs (AMD EPYC, Intel Xeon).", "r²SCAN relaxation, 128 runs (154 atoms): 86 to 663 s each on 16 vCPUs (AMD EPYC, Intel Xeon).", "HSE06 single point, 4 runs (154 atoms): 330 to 685 s each on 16 vCPUs (AMD EPYC, Intel Xeon)."]}